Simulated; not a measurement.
{"formula": "HfTiIr", "space_group": "Imma", "property": "orbital make-up of the electronic states", "method": {"name": "r²SCAN, with Löwdin's projections of the states", "program": "our DFT code", "known_error": "In our tests on 61 crystals, our DFT code and VASP agreed within 0.05 eV on a centre and 1 point on a share nine times in ten, but another choice of orbitals often changes a share by 10 to 60% of itself, and typically moves a centre by 0.1 eV, or by 0.3 for an early metal's d and 0.7 for a metal's p."}, "notes": ["Our DFT code projects the states on free atoms' orbitals, made orthogonal by Löwdin's method, and our own script averages over energy, so counts and shares are approximate.", "A shell's centre is the mean energy of the middle 80% of its filled states, over all its element's atoms, and its marks are the means around their 10% and 90% points. Its count includes its share of the bonds, so a formally empty shell has one too.", "Energies are from the Fermi level, and states are counted down to −12 eV, or −17 for Hf 5d and Ti 3d. A shell may have gaps between its marks, so its centre is a mean and needn't be a level. Weight in a distant band can pull a mark far out, and the centre too.", "Densities of states are of both spins, and are converged to about 5%, except beside narrow peaks and in dips. Those at the Fermi level are averaged over about 0.1 eV, so beside a steep edge they take in its tail.", "The rest of the states lies in shells that aren't named, such as most elements' outer s, or in no orbital, as between the atoms. Most metals' empty p shells aren't projected on, so their neighbours' counts and shares take in part of that weight.", "These states are calculated without spin–orbit coupling, which would split Hf 5d and Ir 5d."], "structure": {"cell": {"a": 5.309, "b": 5.464, "c": 7.102}, "sites": [["Hf", "4e", 0, 0.25, 0.6314], ["Ti", "4c", 0.25, 0.25, 0.25], ["Ir", "4a", 0, 0, 0]], "relaxed_in": "r²SCAN", "starting_structure": "a calculated one from the Alexandria database"}, "values": {"filled_shells": {"Hf 5d": {"electrons_per_atom": 3.0, "centre_eV": -2.09, "lower_mark_eV": -4.7, "upper_mark_eV": -0.4}, "Ti 3d": {"electrons_per_atom": 2.9, "centre_eV": -1.94, "lower_mark_eV": -4.7, "upper_mark_eV": -0.3}, "Ir 5d": {"electrons_per_atom": 7.9, "centre_eV": -3.47, "lower_mark_eV": -5.0, "upper_mark_eV": -1.6}}, "states_at_the_fermi_level_per_eV_per_atom": 0.67, "mean_states_per_eV_per_atom_in_ranges_from_the_fermi_level": {"−1.5 to 0 eV": 0.91, "−0.3 to 0 eV": 0.72, "0 to 0.3 eV": 0.63, "0 to 1.5 eV": 0.86}, "shares_at_the_fermi_level_percent": {"Ti 3d": 44, "Hf 5d": 31, "Ir 5d": 12, "the rest": 14}, "states_at_the_fermi_level_per_eV_per_atom_of_its_element": {"Hf 5d": 0.63, "Ti 3d": 0.88, "Ir 5d": 0.23}}, "ground_state": {"method": "r²SCAN", "program": "our DFT code", "energy_above_hull_meV_per_atom": 0, "magnetic_order": "none"}, "notes_on_the_results": {"notes": ["Within 1.5 eV of the Fermi level the density of states, per eV and atom and averaged over about 0.1 eV, is highest (1.62) at +1.00 eV. It stays above half of that from +0.73 to +1.28 eV. Within 1.5 eV of the Fermi level it is lowest (0.56) at +0.35 eV."]}, "run_times": {"this_property": ["Our DFT code, r²SCAN single point with density of states (6 atoms, 9×9×9 k-mesh, 17×17×17 k-mesh for the density of states): 23 s on 16 vCPUs (AMD EPYC)."]}}